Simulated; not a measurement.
{"formula": "Rb3MoF8", "space_group": "Cmc2_1", "property": "magnetic ordering temperature, exchange couplings and magnons", "method": {"name": "r²SCAN+U (U = 2.7 eV on Mo) fit to collinear orders' energies, with a classical Monte Carlo", "program": "The DFT code and UppASD 6.0.2", "known_error": "On oxides and fluorides with a U it was mostly too low, and came within a quarter of the measured ordering temperature for 7 of 9 in our first test but only 1 of 11 in a second, where it gave 0.1 to 2 times the measured one, and it was far too high for a ferromagnetic iodide."}, "notes": ["These values belong to the calculated collinear order, which may well not be the real one, and another order would have others.", "The couplings are from the energies of collinear orders, with the relaxed crystal held. 14 runs were made, in cells of up to 48 atoms. The k-meshes have 12 to 24 points.", "The remaining notes are on the crystal's structure and ground state.", "The gap in r²SCAN+U may be too narrow, but a U on Mo or W can also open a gap in a crystal that is really a metal.", "r²SCAN+U can choose the wrong magnetic order, or give one to a crystal that really has none.", "A U can give moments to a compound with one d electron that really has none, as it does the metal SrVO₃, and VO₂, whose ions really pair.", "With a U, an order of the d orbitals can distort a crystal far more than it really does."], "caution": "The crystal's structure or ground state is in some doubt; see the notes after the results.", "structure": {"cell": {"a": 8.614, "b": 14.666, "c": 6.538}, "sites": [["Rb", "4a", 0, 0.1581, 0], ["Rb", "8b", 0.2318, 0.0782, 0.4963], ["Mo", "4a", 0, 0.3369, 0.5036], ["F", "4a", 0, 0.0004, 0.7426], ["F", "4a", 0, 0.2075, 0.4267], ["F", "4a", 0, 0.3401, 0.2072], ["F", "4a", 0, 0.4411, 0.6866], ["F", "8b", 0.144, 0.2838, 0.6995], ["F", "8b", 0.1952, 0.3942, 0.4234]], "relaxed_in": "r²SCAN+U (U = 2.7 eV on Mo)", "starting_structure": "a guess, made by putting other elements into another crystal's structure, and relaxing or resizing it with learned potentials"}, "values": {"curie_temperature_K": null}, "ground_state": {"method": "r²SCAN+U", "program": "dft", "energy_above_hull_meV_per_atom": 0, "magnetic_order": "ferromagnetic", "kind_of_order_is_decided_in_this_method": false}, "notes_on_the_results": {"notes": ["They are fitted to E = −Σ J e·e over pairs of unit vectors, so a positive J favours parallel spins. There are 5 couplings, out to 8.6 Å, which take in those of longer bonds. The fit misses the energies by 0.00 meV per spin, where those energies span 0.01 meV per spin. The spins are Mo 1.0 μB, by the orders' net moments.", "No coupling reaches 0.01 meV, so its spins are as good as free, and there are no values.", "The remaining notes are on the crystal's structure and ground state.", "The crystal's relaxation began in space group P6_3mc with 24 atoms in the primitive cell, and didn't keep that symmetry.", "The magnetic order is undecided, since the lowest states are too close to rank with confidence."]}, "run_times": {"this_property": ["r²SCAN+U single point, 2 runs (24 atoms, 24 k-points, spin-polarised): 21 to 23 s each on 4 vCPUs (AMD EPYC).", "r²SCAN+U single point, 12 runs (48 atoms, spin-polarised): from 14 s (16 k-points) to 78 s (12 k-points) on 16 vCPUs, summing to 6.3 min.", "Together these used 1.7 vCPU-hours."]}}